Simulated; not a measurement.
{"material": "amorphous SiO₂/largely crystalline HfO₂ with an oxide layer of 75% Pr and 25% Sc", "family": "dipole layers between amorphous silica and largely crystalline hafnia", "design": {"dopant": "Pr", "codopant": "Sc", "share": 25}, "added_cations_1e14_per_cm2": {"Pr": 5.44, "Sc": 1.81}, "method": "Learned potentials made this structure. NEP89 quenched the two films, and PET-MAD relaxed them, and then, with every mass set to 25 u, melted the middle of the stack at 5000 K, held it at 3200 K for 4.5 ps, cooled it to 1400 K in 9 ps and then to 100 K, and relaxed it. r²SCAN in our DFT code at 500 eV (PAW, Γ point, dipole correction) then relaxed it for up to 12 steps, towards 0.12 eV/Å. Atoms tagged 0 stayed where the potentials put them, and those tagged 2 moved as one body. The undoped stacks' and crystalline oxides' values were calculated beforehand in our DFT code, with the same PAW files. A threshold shift is the vacuum step of a blank, which is the same stack with a layer of HfO₂, less this stack's. The learned potential is poor for open 4f shells, so it melted La in place of Pr, and only the DFT relaxation tells the two apart. There Pr is trivalent, with its 4f electrons held in the core, so their levels are left out of the gap.", "check_against_measurements": "This method missed its check: for six elements, differences between mean shifts were 0.32 V off, where 0.25 was allowed and predicting no change gives 0.44. That supports a large change's direction, and not its size. The other quantities are unchecked. No measured shift was compared for Pr. Measured with Sc alone, in other stacks: −0.05 V for a whole film of its oxide, with fixed charge taken out (Adachi et al., ECS Transactions 11(4), 157, 2007).", "limits": "There is no silicon channel, gate metal or fixed charge, and the layer was put at the interface by hand. The potentials have no explicit long-range electrostatics. PET-MAD's energies favour large dipoles more than r²SCAN's do, so it probably exaggerates differences between layers. The slab's free faces can set its gap. The melt's height is fixed by an assumed volume for each oxide, which the added thickness mostly repeats.", "note": "This is one small glass. Its step scatters from glass to glass by 0.6 to 1.2 V, depending on the layer, so only the mean of many is a prediction. A state's shares are as our DFT code divides it among the atoms, and another division would give other shares.", "caution": "Some of these results are doubtful; see the notes after them.", "zero_of_the_shifts": "The blank only adds HfO₂ to HfO₂, which should shift nothing, yet its vacuum step lies 0.26 ± 0.05 V from that of the stack with no layer, for an unknown cause. So the zero of these shifts is unsure by about that much, and those from the blank were mostly more negative than the measured ones.", "threshold_shift_of_all_cells_V": {"mean": -0.651, "standard_error": 0.072, "cells": 128, "mean_from_the_stack_with_no_layer": -0.387}, "r2SCAN": {"vacuum_step_hafnia_less_silica_eV": -0.791, "slab_gap_eV": 4.215, "highest_filled_state_shares": {"O": 0.95, "Si": 0.0, "Hf": 0.05, "Pr": 0.0, "Sc": 0.0}, "lowest_empty_state_shares": {"O": 0.36, "Si": 0.0, "Hf": 0.45, "Pr": 0.02, "Sc": 0.17}, "threshold_shift_V": -0.802, "largest_force_left_eV_per_angstrom": 0.157, "dopants": {"Pr": {"effective_coordination_number": 5.83, "oxygen_bond_angstrom": 2.434, "share_of_its_oxygens_on_Si": 0.53, "share_of_its_oxygens_on_Hf": 0.6}, "Sc": {"effective_coordination_number": 5.18, "oxygen_bond_angstrom": 2.103, "share_of_its_oxygens_on_Si": 0.2, "share_of_its_oxygens_on_Hf": 0.8}}, "Si_O_Si_bridges": 39, "oxygens_on_one_Si": 18, "O_O_bonds": 0}, "structure_from_the_learned_potentials": {"cell_angstrom": [10.5, 10.5, 29.0], "elements": "O O O Si O O Si O O Si Si Si O O Si Si O Si O Si O Si Si Si O O Si O Si O O O Si Si O O Si O O Si O O Si O O O O O O O O O O Si O Si Si O O Si O O O O O O O O Si O O O O O O O Hf Hf Hf Hf Hf Hf O Hf O Hf O O O O Hf O Hf O O O Hf O O Hf O O O O O O Hf Hf O O O O Hf Hf O O O O O O O O O O Hf O O O O O Hf Hf Hf Hf O Hf O Hf O O O O O Hf O O Pr O O Sc O Pr O O O O Sc O Pr O Pr Pr O Pr", "tags": "10010000100000111011110111110010001010000100001011110011000110000111010121122221211111121222112222112211111121212121211121222121221122221212122111111111111111111111", "positions_angstrom": [[0.68, 8.373, 11.677], [1.394, 6.51, 7.445], [8.62, 4.161, 5.188], [0.514, 6.89, 10.989], [8.257, 10.079, 8.727], [5.277, 7.773, 5.659], [3.845, 8.242, 6.227], [9.301, 0.424, 6.626], [4.321, 5.92, 9.549], [4.896, 7.31, 8.938], [1.675, 0.043, 8.813], [8.517, 4.153, 8.316], [9.757, 8.275, 7.359], [2.667, 0.768, 7.776], [7.638, 0.656, 9.907], [0.806, 4.398, 15.589], [3.846, 2.178, 12.598], [6.628, 7.547, 6.513], [5.491, 0.837, 14.06], [1.754, 9.652, 11.788], [4.094, 2.294, 9.967], [8.252, 1.119, 15.506], [4.367, 3.67, 6.23], [4.587, 8.283, 11.818], [2.854, 3.181, 18.02], [9.963, 5.898, 11.704], [8.473, 5.172, 11.378], [0.917, 3.877, 14.081], [2.022, 5.938, 6.062], [6.277, 7.185, 8.08], [8.839, 1.097, 10.923], [3.202, 4.806, 6.096], [3.911, 0.792, 6.766], [8.727, 9.536, 7.277], [6.632, 2.024, 9.509], [3.847, 7.892, 7.831], [1.983, 2.294, 17.006], [3.892, 2.138, 5.808], [4.679, 3.568, 7.82], [0.535, 7.675, 8.165], [0.061, 2.708, 6.356], [7.368, 6.211, 11.912], [7.195, 4.681, 5.858], [7.486, 8.92, 6.445], [1.434, 8.998, 8.409], [0.747, 5.16, 5.346], [2.266, 5.051, 16.0], [3.81, 9.864, 5.985], [10.407, 7.116, 9.524], [8.451, 3.745, 12.136], [7.788, 7.665, 14.286], [1.618, 2.696, 11.049], [7.202, 4.192, 7.396], [10.064, 4.243, 6.007], [4.904, 8.328, 10.211], [3.515, 5.794, 10.951], [5.148, 2.332, 8.748], [7.341, 6.294, 5.797], [0.371, 0.977, 8.612], [3.19, 2.747, 11.249], [2.006, 10.452, 10.391], [2.702, 7.331, 5.473], [9.688, 4.899, 7.458], [8.979, 2.593, 8.432], [5.714, 4.137, 5.38], [1.998, 6.287, 10.826], [3.588, 4.333, 11.54], [8.352, 4.856, 9.756], [9.943, 1.676, 7.48], [4.258, 6.67, 12.116], [5.21, 1.019, 7.761], [5.829, 8.421, 12.809], [10.078, 0.673, 23.812], [5.826, 4.382, 13.608], [5.568, 8.867, 17.464], [1.328, 3.066, 21.796], [3.081, 4.484, 22.278], [1.328, 1.821, 23.384], [8.334, 7.066, 23.388], [8.274, 3.051, 19.697], [6.58, 4.485, 22.277], [6.587, 10.467, 18.32], [3.405, 9.788, 16.046], [8.285, 8.23, 19.65], [1.093, 0.099, 12.906], [6.866, 3.958, 16.564], [6.733, 7.063, 19.429], [8.34, 8.315, 21.805], [8.358, 0.71, 13.911], [1.33, 5.594, 21.997], [10.081, 9.73, 22.29], [1.332, 8.316, 21.804], [10.226, 0.13, 18.286], [5.207, 2.897, 16.127], [10.084, 8.362, 23.767], [3.08, 8.364, 23.76], [8.329, 1.819, 23.382], [3.078, 3.116, 23.753], [6.425, 4.361, 20.205], [4.769, 0.903, 15.803], [10.079, 3.115, 23.758], [4.829, 0.346, 21.994], [10.225, 9.492, 20.058], [10.415, 8.276, 15.133], [6.776, 9.695, 20.152], [4.542, 0.575, 18.137], [5.195, 5.953, 19.777], [9.866, 5.562, 18.521], [4.831, 5.598, 21.989], [8.252, 4.232, 18.029], [6.577, 3.115, 23.748], [2.893, 9.254, 19.989], [3.078, 9.732, 22.287], [6.238, 6.382, 13.719], [3.084, 5.921, 23.806], [6.724, 1.955, 18.87], [8.332, 0.342, 21.998], [9.527, 1.637, 19.223], [6.7, 10.378, 10.998], [3.477, 4.786, 20.01], [3.079, 0.676, 23.809], [4.759, 6.63, 15.071], [1.327, 0.344, 21.999], [4.827, 3.072, 21.794], [6.579, 9.733, 22.286], [8.433, 9.628, 18.14], [6.581, 5.922, 23.805], [1.53, 0.906, 17.667], [8.335, 3.066, 21.796], [8.332, 5.595, 21.994], [9.048, 7.076, 15.733], [3.534, 9.248, 18.033], [4.828, 1.822, 23.378], [4.832, 7.068, 23.384], [10.08, 5.92, 23.81], [10.081, 4.481, 22.282], [9.838, 4.335, 20.095], [1.331, 7.067, 23.389], [6.901, 0.56, 16.309], [6.582, 8.364, 23.758], [3.894, 7.128, 18.308], [4.83, 8.32, 21.802], [6.577, 0.675, 23.807], [1.186, 8.014, 19.708], [1.284, 6.167, 18.588], [5.292, 5.071, 17.846], [4.547, 2.591, 19.503], [9.617, 0.596, 16.266], [0.636, 3.146, 16.647], [2.91, 5.248, 17.968], [7.121, 5.769, 15.765], [1.241, 10.039, 15.269], [10.118, 5.405, 16.1], [3.235, 9.092, 12.202], [2.814, 1.913, 15.635], [8.789, 7.139, 17.701], [5.523, 6.935, 16.824], [1.296, 8.924, 17.91], [6.396, 2.206, 12.551], [9.868, 6.974, 19.983], [8.031, 9.276, 12.558], [10.342, 2.312, 12.34], [8.059, 2.742, 15.52], [3.668, 3.973, 14.316]]}, "structure_after_r2SCAN": {"cell_angstrom": [10.5, 10.5, 29.0], "elements": "O O O Si O O Si O O Si Si Si O O Si Si O Si O Si O Si Si Si O O Si O Si O O O Si Si O O Si O O Si O O Si O O O O O O O O O O Si O Si Si O O Si O O O O O O O O Si O O O O O O O Hf Hf Hf Hf Hf Hf O Hf O Hf O O O O Hf O Hf O O O Hf O O Hf O O O O O O Hf Hf O O O O Hf Hf O O O O O O O O O O Hf O O O O O Hf Hf Hf Hf O Hf O Hf O O O O O Hf O O Pr O O Sc O Pr O O O O Sc O Pr O Pr Pr O Pr", "tags": "10010000100000111011110111110010001010000100001011110011000110000111010121122221211111121222112222112211111121212121211121222121221122221212122111111111111111111111", "positions_angstrom": [[0.841, 8.303, 11.604], [1.394, 6.51, 7.445], [8.62, 4.161, 5.188], [0.596, 6.853, 10.908], [8.257, 10.079, 8.727], [5.277, 7.773, 5.659], [3.845, 8.242, 6.227], [9.301, 0.424, 6.626], [4.416, 5.86, 9.514], [4.896, 7.31, 8.938], [1.675, 0.043, 8.813], [8.517, 4.153, 8.316], [9.757, 8.275, 7.359], [2.667, 0.768, 7.776], [7.579, 0.6, 9.868], [1.138, 4.213, 15.359], [4.072, 2.103, 12.517], [6.628, 7.547, 6.513], [6.075, 0.509, 13.645], [1.834, 9.613, 11.742], [4.087, 2.233, 9.924], [8.782, 1.016, 15.317], [4.367, 3.67, 6.23], [4.536, 8.148, 11.842], [3.354, 3.047, 17.647], [10.151, 5.798, 11.67], [8.635, 5.175, 11.35], [1.201, 3.702, 13.851], [2.022, 5.938, 6.062], [6.277, 7.185, 8.08], [8.668, 1.106, 10.965], [3.202, 4.806, 6.096], [3.911, 0.792, 6.766], [8.727, 9.536, 7.277], [6.628, 2.068, 9.512], [3.847, 7.892, 7.831], [2.452, 2.118, 16.698], [3.892, 2.138, 5.808], [4.679, 3.568, 7.82], [0.535, 7.675, 8.165], [0.061, 2.708, 6.356], [7.62, 6.298, 11.88], [7.195, 4.681, 5.858], [7.486, 8.92, 6.445], [1.434, 8.998, 8.409], [0.747, 5.16, 5.346], [2.576, 4.924, 15.73], [3.81, 9.864, 5.985], [10.364, 7.127, 9.508], [8.579, 3.748, 12.102], [7.891, 7.729, 14.348], [1.681, 2.47, 11.046], [7.202, 4.192, 7.396], [10.064, 4.243, 6.007], [4.845, 8.272, 10.242], [3.505, 5.695, 10.846], [5.148, 2.332, 8.748], [7.341, 6.294, 5.797], [0.371, 0.977, 8.612], [3.232, 2.624, 11.242], [2.119, 10.391, 10.353], [2.702, 7.331, 5.473], [9.688, 4.899, 7.458], [8.979, 2.593, 8.432], [5.714, 4.137, 5.38], [2.022, 6.203, 10.543], [3.528, 4.242, 11.472], [8.378, 4.859, 9.749], [9.943, 1.676, 7.48], [4.103, 6.572, 12.078], [5.21, 1.019, 7.761], [5.782, 8.2, 12.831], [10.547, 0.424, 23.448], [6.004, 4.39, 13.166], [6.032, 8.757, 17.16], [1.798, 2.817, 21.432], [3.55, 4.234, 21.914], [1.797, 1.572, 23.02], [8.803, 6.816, 23.023], [8.756, 2.928, 19.342], [7.05, 4.235, 21.913], [7.057, 10.346, 17.972], [3.9, 9.646, 15.703], [8.727, 8.04, 19.252], [1.197, 0.074, 12.849], [7.278, 3.761, 16.351], [7.155, 6.871, 18.921], [8.809, 8.066, 21.441], [8.901, 0.727, 13.731], [1.799, 5.345, 21.633], [10.55, 9.48, 21.926], [1.801, 8.066, 21.44], [10.711, -0.03, 18.017], [5.7, 2.717, 15.566], [10.553, 8.113, 23.403], [3.549, 8.114, 23.396], [8.799, 1.569, 23.018], [3.547, 2.867, 23.388], [6.889, 4.18, 19.866], [5.236, 0.726, 15.372], [10.548, 2.865, 23.394], [5.298, 0.096, 21.629], [10.687, 9.28, 19.718], [10.844, 8.009, 14.783], [7.227, 9.505, 19.787], [5.014, 0.465, 17.785], [5.623, 5.815, 19.518], [10.348, 5.401, 18.17], [5.301, 5.349, 21.625], [8.692, 4.185, 17.765], [7.046, 2.866, 23.384], [3.358, 9.08, 19.65], [3.547, 9.482, 21.922], [6.48, 6.302, 13.635], [3.554, 5.672, 23.442], [7.217, 1.911, 18.32], [8.801, 0.092, 21.634], [9.96, 1.461, 18.913], [6.547, 10.319, 10.821], [3.934, 4.624, 19.673], [3.548, 0.426, 23.444], [5.084, 6.343, 15.084], [1.796, 0.094, 21.635], [5.296, 2.822, 21.43], [7.048, 9.483, 21.922], [8.896, 9.495, 17.82], [7.05, 5.672, 23.441], [2.032, 0.722, 17.378], [8.804, 2.817, 21.432], [8.801, 5.345, 21.63], [9.415, 6.922, 15.391], [4.013, 9.132, 17.698], [5.297, 1.572, 23.014], [5.302, 6.818, 23.02], [10.549, 5.67, 23.446], [10.55, 4.232, 21.918], [10.35, 4.135, 19.733], [1.8, 6.817, 23.024], [7.379, 0.383, 15.953], [7.052, 8.114, 23.394], [4.421, 6.965, 18.064], [5.3, 8.071, 21.438], [7.046, 0.426, 23.442], [1.662, 7.818, 19.344], [1.782, 6.004, 18.275], [5.722, 4.804, 17.591], [5.075, 2.523, 19.095], [10.136, 0.401, 16.018], [1.07, 2.954, 16.416], [3.418, 5.128, 17.597], [7.556, 5.494, 15.424], [1.66, 9.8, 15.048], [10.467, 5.214, 15.859], [3.285, 9.079, 12.287], [3.258, 1.754, 15.316], [9.251, 7.019, 17.346], [6.118, 6.786, 16.697], [1.79, 8.742, 17.55], [6.563, 2.298, 12.184], [10.313, 6.795, 19.614], [7.735, 9.493, 12.67], [10.406, 2.215, 12.38], [8.641, 2.619, 15.468], [3.961, 3.924, 14.098]]}, "notes_on_the_results": {"known_limit": "Where our DFT code holds a lanthanide's 4f shell in the core, it uses pslibrary's PAW files with an added f projector. That projector was set by agreement with VASP, so a repeat in VASP isn't wholly independent. "}, "run_times": ["melt and quench of 2 cells with the learned potential PET-MAD, 64 runs (164 atoms): 2,229 to 6,141 s each on 4 vCPUs (AMD EPYC, Intel Xeon).", "r²SCAN relaxation in our DFT code, 128 runs (164 atoms): 141 to 1,591 s each on 16 vCPUs (AMD EPYC, Intel Xeon).", "HSE06 single point in our DFT code, 4 runs (164 atoms): 401 to 1,098 s each on 16 vCPUs (AMD EPYC, Intel Xeon)."]}